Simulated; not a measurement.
{"formula": "GaSe", "space_group": "R-3m", "property": "large polarons", "method": {"name": "r²SCAN+rVV10, by Fröhlich's model and Feynman's solution of it, from the band masses, the Born charges and the vibrations at Γ, with the response to a field in r²SCAN", "program": "dft", "known_error": "In our tests on six simple semiconductors and halides, the electrons' coupling lay within 20% of the value that follows from measurements in five (listed by Devreese, arXiv:cond-mat/0004497) and was half of it in CuCl (whose measured phonon we took from memory), and holes, edges of d or f bands and compounds of Pb, Bi or Po weren't tested."}, "notes": ["Spin–orbit coupling is left out. Where an edge is made of the levels of Se, other than s levels, it can change that carrier's mass severalfold, and the other values change with the mass.", "Masses are in electron masses, at the polar phonons' energy from each band edge, and α is the Fröhlich coupling. The model leaves out short-range forces, which can trap a carrier whatever its α.", "Here k is in the reciprocal vectors of the cell that is given.", "The remaining notes are on the crystal's structure and ground state.", "The gap in r²SCAN+rVV10 is typically 20 to 30% too narrow, by our tests."], "caution": "Some of these results are doubtful; see the notes after them.", "values": {"electron_frohlich_coupling": 0.267, "electron_polaron_binding_meV": 8.2, "electron_polaron_mass_m_e": 0.15, "hole_frohlich_coupling": 0.541, "hole_polaron_binding_meV": 17, "hole_polaron_mass_m_e": 0.36, "mean_longitudinal_polar_phonon_meV": 31}, "structure": {"cell": {"a": 3.765, "c": 24.049}, "sites": [["Ga", "6c", 0, 0, 0.0504], ["Se", "6c", 0, 0, 0.235]], "relaxed_in": "r²SCAN+rVV10", "starting_structure": "a calculated one from the Alexandria database"}, "ground_state": {"method": "r²SCAN+rVV10", "program": "dft", "energy_above_hull_meV_per_atom": 0, "magnetic_order": "none"}, "notes_on_the_results": {"notes": ["ε∞ is 6.84 and ε₀ is 9.05, and 1/ε∞ − 1/ε₀, as a mean over directions, is 0.0339. The longitudinal polar modes that screen most lie at about 30 meV.", "Electrons, at the zone-boundary point k = (0, 0, 1.5): the conductivity mass is 0.14, and α uses ⟨√m⟩² = 0.14. Summed over the polar modes, α is 0.27, and with a mean phonon of 31 meV the length √(ħ/2mω) is 29.9 Å. The polaron is bound by 8.2 meV, and its mass is 0.15. Another valley at the zone-boundary point k = (0.5, 0, 0.5), 0.12 eV further from the gap, is left out.", "Holes, at the zone-boundary point k = (0, 0, 1.5): the conductivity mass is 0.32, and α uses ⟨√m⟩² = 0.50. Summed over the polar modes, α is 0.54, and with a mean phonon of 31 meV the length √(ħ/2mω) is 15.8 Å. The polaron is bound by 16.8 meV, and its mass is 0.36. With the band's anisotropy, the coupling is taken to add to the polaron's mass as α = 0.80 would in a round band. By direction and band, the masses run from about 0.11 to 1.6 or more, so one mass stands for them only roughly.", "With so narrow a calculated gap, ε∞ and a light band's mass can be far off, and the polarons' values with them."]}, "run_times": {"this_property": ["r²SCAN+rVV10 finite-difference Γ-point phonons with their ground state (4 atoms, 256 k-points): 11 s on 16 vCPUs (AMD EPYC).", "r²SCAN DFPT permittivity and Born charges with their ground state (4 atoms, 256 k-points, 1,372-point k-mesh for the density and further k-points of its own for the field's response): 2.1 min on 4 vCPUs (AMD EPYC).", "r²SCAN+rVV10 single point with band energies, 4 runs (4 atoms, 100 k-points): from 5 s (bands at 17 k-points) to 7 s (bands at 56 k-points) on 4 vCPUs (AMD EPYC), summing to 22 s.", "Together these used 13 vCPU-minutes."]}}